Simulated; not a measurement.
{"title": "Electromigration: the electrons' wind on Au as it jumps into a vacancy of AuAl", "method": "Plane-wave PAW DFT, at 570 eV with a Fermi–Dirac smearing of 0.1 eV and no spin–orbit coupling, in a cell of 128 sites at the cold lattice. r²SCAN relaxed this named jump's ends, from shaken starts, and its path, by a nudged elastic band of five images that also tried three routes to the side, and searched its start and top for lower electronic states. Other routes through the crystal weren't searched here. On a spline through that band, and with no further relaxation, 15 images (half of them by symmetry) gave self-consistent Hamiltonians on 4×4×4 k-points, which the program projected on s, p and d orbitals on 2×2×2. The highest energy is that of a parabola through the top three. The wind is from our own script, and not from that program. It sets each Hamiltonian into the infinite crystal, solves for the scattered waves at the Fermi level (broadened by 0.06 eV) to all orders, fills them as a current would with one relaxation time for all, and sums their work on the atom and its yielding neighbours. Between images it interpolates the Hamiltonians by a cubic, and takes more points of that wherever the force peaks. PBEsol, RPBE and LAK take the same path, scaled to each one's own volume of the crystal, and start from the same spin state. This is a jump in the bulk, whereas atoms in a thin line mostly move along its boundaries and faces. LAK's energies aren't given.", "our tests": "From cells of 64 sites to ones of 108 or 125, r²SCAN's K changed by 1 to 11% for the own atoms of Al, Cu and Mo, by 9 µΩ·cm (over half of a value near zero) for Rh's, and by 40% for Ni in NiAl. From about 100 sites to twice as many, it changed by 7% for that jump and by 4% for one of Al in CuAl2. Twice as many images changed it by 2% or less for Mn in Cu and Nb in Al3Nb, by 3 and 12 µΩ·cm (17% and nearly all, of values near zero) for Ir in IrAl and Rh in RhSi, and by 6 to 48% for Co in Cu, Rh, Ir, W and Co2Si, whose electronic state seems to switch on the way. A band of 11 images changed it by at most 5% in five crooked jumps, and twice the broadening raised Mo's by 11%. On unrelaxed jumps in PBEsol, a rough second route through the program's own linear response gave the force at the top within about 15% in Cu and Al and 35% in Mo. The single relaxation time is untested, and matters most where electrons and holes nearly cancel.", "lab check": "This method missed its lab check. Against 14 firmly measured effective charges times resistivities, nearly all in noble or simple metals, the main method had the wrong sign in 1 (sodium, whose cold cell distorted), and erred by a factor of 1.7 on average, with a wrong sign counted as tenfold. Against 14 less certain ones it had the wrong sign in 4, and the factor was 3.3. In transition metals its sign was wrong in 3 of 4. Most measurements include the direct force, and laboratories differ severalfold. We found none for Ru, Mo, Rh, Ir, W or a compound.", "host": {"formula": "AuAl", "structure": "space group P2_1/m", "space group": "P2_1/m (11)", "a, b and c in r²SCAN, Å": [6.327, 3.428, 6.341], "α, β and γ, degrees": [90.0, 92.1, 90.0]}, "jump": {"sites": "from the Au site 2e (number 1) to another", "length, Å": 3.43, "in units of a, b and c": [0.0, -1.0, 0.0], "its path, in r²SCAN": "With its copies this jump leads only along chains."}, "result": {"about": "K is the current's work over the whole jump, divided by the jump's length, the charge e and the current density. It's negative where the atom is pushed along the electrons' flow, towards the anode, and K over the metal's resistivity is the wind's part of this jump's effective charge Z*. The field's direct force isn't in it. An element's measured Z* combines all the jumps that carry it through the crystal, and a solute's also has the flow of vacancies around it.", "the wind's coefficient K, in µΩ·cm, for a current along the jump": {"r²SCAN": -141, "PBEsol": -143, "RPBE": -140, "LAK": -138}, "K with the Fermi level 0.05 eV lower and higher, in r²SCAN": [-143, -142], "direction": "As calculated, with the current along the jump, the wind pushes it along the electrons' flow in each method, and their range is 4% of their mean. This record's doubts may reach the sign too.", "the size of its mean force at 10 MA/cm², in r²SCAN, eV/µm": 0.14, "the highest energy over the start, with no current, eV": {"r²SCAN": 1.5, "PBEsol": 1.46, "RPBE": 1.23}, "rates": {"about": "The common logarithm of (kT/h) exp(−E/kT), per second, for this jump once the vacancy is there, with the highest energy as E. The prefactor is assumed, so it may be a power of ten or two off. In our tests, larger cells changed such barriers by up to 7%, or by up to about 2.5 powers of ten at 105 °C.", "105 °C": {"r²SCAN": -7.1, "PBEsol": -6.6, "RPBE": -3.5}, "400 °C": {"r²SCAN": 1.9, "PBEsol": 2.2, "RPBE": 3.9}}}, "along the path, in r²SCAN": {"the atom's progress along the jump at each image, Å": [0.13, 0.23, 0.37, 0.57, 0.83, 1.12, 1.42, 1.71, 2.01, 2.3, 2.59, 2.85, 3.06, 3.2, 3.3], "energy at each image, eV": [0.0, 0.05, 0.19, 0.44, 0.81, 1.16, 1.42, 1.5, 1.42, 1.16, 0.81, 0.44, 0.19, 0.05, 0.0], "K in each stretch between images, µΩ·cm": [-9, -37, -65, -96, -144, -224, -307, -307, -224, -144, -96, -65, -37, -9], "its nearest atoms in r²SCAN, Å": {"at the start": ["1 Al at 2.57", "1 Al at 2.59", "1 Al at 2.61", "1 Al at 2.63", "1 Al at 2.67", "1 Al at 2.81", "1 Au at 2.91", "1 Au at 3.01"], "at the top": ["1 Al at 2.40", "1 Al at 2.47", "1 Al at 2.68", "1 Al at 2.69", "1 Au at 2.77"]}, "the whole defect's resistivity, µΩ·cm per at.%": {"by our script, with Ziman's formula, along the jump": {"at the start": 8.3, "at the middle image": 23.3}}}, "doubts": ["Some of these results are doubtful; see the notes after them."], "series": ["The electrons' wind on the host atoms in conductors for wiring"], "structures, in r²SCAN": {"crystal": {"primitive vectors, Å": [[0.0, -3.4282, 0.0], [-6.3267, 0.0, -0.0084], [0.2386, 0.0, -6.3361]], "atoms, Å": ["Al -0.4521 -0.857 -1.137", "Al -5.6361 -2.5711 -5.2074", "Al -2.6559 -0.857 -4.2984", "Al -3.4323 -2.5711 -2.046", "Au -4.3635 -0.857 -0.1241", "Au -1.7247 -2.5711 -6.2203", "Au -5.0217 -0.857 -3.1554", "Au -1.0665 -2.5711 -3.189"], "supercell, in primitive vectors": [[4, 0, 0], [0, -1, -2], [-2, 2, 0]]}, "the jump's two sites, Å": [[-4.3635, -0.857, -0.1241], [-4.3635, -4.2852, -0.1241]], "the atom and its nearest at the start, from its first site": ["Au -0.014 -0.131 0.038", "Al -1.481 -1.902 1.193", "Al 1.485 -0.032 2.154", "Al -2.403 -0.029 -1.018", "Al -1.498 1.68 1.24", "Al 0.908 -1.759 -1.862", "Al 0.91 1.688 -1.902", "Au 2.364 -1.789 0.255", "Au 2.37 1.703 0.244", "Au -0.66 -0.015 -3.027", "Au -0.892 -0.01 3.281", "Au -0.006 3.424 0.019", "Al 3.89 -0.02 -1.005", "Al 1.441 -3.431 2.078", "Al -2.365 -3.432 -1.014", "Au -3.954 -1.711 0.226", "Au -3.92 1.694 0.223", "Al 1.481 3.425 2.174", "Al -2.412 3.425 -1.012", "Au -0.635 -3.431 -2.965", "Al 1.693 -0.014 -4.174"], "the atom and its nearest at the top, from its first site": ["Au -0.27 -1.714 -0.091", "Al -1.949 -1.701 1.618", "Al 1.145 -1.718 -2.114", "Al -2.315 -3.215 -0.968", "Al -2.321 -0.219 -0.968", "Au 2.486 -1.71 0.176", "Al 1.276 -3.319 1.948", "Al 1.28 -0.111 1.955", "Au -0.602 -0.028 -2.985", "Au -0.602 -3.405 -2.985", "Al -1.47 -5.057 1.318", "Al -1.476 1.638 1.32", "Au -0.943 -3.445 3.303", "Au -0.94 0.028 3.305", "Au -4.144 -1.716 0.297", "Al 0.925 -5.107 -1.887", "Al 0.924 1.677 -1.89", "Au -3.044 -1.717 -3.097", "Au 2.345 1.613 0.263", "Au 2.349 -5.047 0.265", "Al 0.693 -1.715 4.382"]}, "notes_on_the_results": {"doubts": ["Even the cell's outer half moves by 0.06 Å (rms), so the strain fills the cell. "]}, "run_times": ["r²SCAN relaxation of the perfect crystal (8 atoms): 69 s on 8 vCPUs (AMD EPYC).", "r²SCAN relaxations and nudged elastic band in the DFT code, in which at least one calculation stopped for want of memory (127 atoms): 6,896 s on 16 vCPUs (Intel Xeon).", "r²SCAN relaxations and nudged elastic band in the DFT code (127 atoms): 244 s on one H100.", "r²SCAN single points along a jump, with their models in local orbitals, in the DFT code (127 atoms): 3,827 s on 32 vCPUs (AMD EPYC).", "PBEsol stresses of the perfect crystal, for its volume, in the DFT code (8 atoms): 136 s on 8 vCPUs (AMD EPYC).", "PBEsol single points along a jump, with their models in local orbitals, in the DFT code (127 atoms): 3,219 s on 32 vCPUs (AMD EPYC).", "RPBE stresses of the perfect crystal, for its volume, in the DFT code (8 atoms): 139 s on 8 vCPUs (AMD EPYC).", "RPBE single points along a jump, with their models in local orbitals, in the DFT code (127 atoms): 4,023 s on 32 vCPUs (AMD EPYC).", "LAK stresses of the perfect crystal, for its volume, in the DFT code (8 atoms): 95 s on 8 vCPUs (Intel Xeon).", "LAK single points along a jump, with their models in local orbitals, in the DFT code (127 atoms): 4,267 s on 32 vCPUs (Intel Xeon).", "r²SCAN residual resistivity in the DFT code (127 atoms): 878 s on 16 vCPUs (Intel Xeon 6975P-C)."]}